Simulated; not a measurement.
{"formula": "Cs4U(SCN)8", "space_group": "P4/n", "property": "Bader charges", "method": {"name": "r²SCAN+rVV10, with Bader's analysis of the density", "program": "our DFT code", "known_error": "In our tests on over 100 crystals, our DFT code's and VASP's mean charges of an element differed by 0.01 e in the median, and by about 0.3 e at most, in perchlorates, where our DFT code's match a calculation with all the electrons."}, "notes": ["A Bader charge is not an oxidation state: in a salt it's usually smaller, and in an alloy it also counts how the atoms share the space.", "Our own script averages the atoms' charges, and gives any maximum of the density on a bond between two like atoms of a non-metal or metalloid to those atoms.", "The values leave out spin–orbit coupling.", "The remaining notes are on the crystal's structure and ground state.", "A partly filled 5f shell has several states in r²SCAN, and a calculation can end in one that is up to 0.1 eV per atom above the lowest, with another gap and another ranking of the magnetic orders.", "The ground state's moments on uranium are the spins alone, without the orbital moments that spin–orbit coupling brings. The real moments on uranium, and their order, may be quite different, or they may vanish.", "r²SCAN puts the filled 5f levels of uranium too high and the empty ones too low, so the real gap may be much wider than r²SCAN's.", "With spin–orbit coupling a gap in r²SCAN+rVV10 is usually too narrow, so it needn't be nearer the real one than the gap without.", "r²SCAN+rVV10 can choose the wrong magnetic order, or give one to a crystal that really has none."], "caution": "The crystal's structure or ground state is in some doubt; see the notes after the results.", "structure": {"origin_choice": 2, "cell": {"a": 11.642, "c": 11.269}, "sites": [["Cs", "8g", 0.0899, 0.6082, 0.2454], ["U", "2c", 0.25, 0.25, 0.3064], ["C", "8g", 0.0013, 0.3478, 0.1407], ["C", "8g", 0.0213, 0.1687, 0.4986], ["N", "8g", 0.0841, 0.1983, 0.4223], ["N", "8g", 0.086, 0.3207, 0.1909], ["S", "8g", 0.067, 0.8757, 0.4015], ["S", "8g", 0.117, 0.6161, 0.9245]], "relaxed_in": "r²SCAN+rVV10", "starting_structure": "a calculated one from the Open Quantum Materials Database"}, "values": {"mean_charges_e": {"Cs": 0.87, "U": 2.74, "C": 0.48, "N": -1.45, "S": 0.2}, "mean_basin_volumes_Å3": {"Cs": 38.5, "U": 16.5, "C": 11.4, "N": 18.2, "S": 32.7}}, "ground_state": {"method": "r²SCAN+rVV10", "program": "our DFT code", "energy_above_hull_meV_per_atom": 139, "magnetic_order": "ferromagnetic", "kind_of_order_is_decided_in_this_method": false}, "notes_on_the_results": {"notes": ["The basins leave out 12% of the cell, where the density is under 0.001 electrons per bohr³.", "The remaining notes are on the crystal's structure and ground state.", "The magnetic order is undecided, since the lowest states are too close to rank with confidence. The spins lie 9.3 Å or more apart and hardly couple, so they would be paramagnetic at all but the lowest temperatures.", "The ground state's band edges weren't searched for again with spin–orbit coupling, so its gap with that may be too wide."]}, "run_times": {"this_property": ["Our DFT code, r²SCAN+rVV10 single point with Bader charges (58 atoms, 36 k-points, spin-polarised): 4.1 min on 16 vCPUs (AMD EPYC)."]}}